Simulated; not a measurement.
{"formula": "Y2Zn3Sn", "space_group": "Pmm2", "property": "plasma frequency and Fermi velocity", "method": {"name": "r²SCAN", "program": "The DFT code and BoltzTraP2 26.3.1", "known_error": "In our tests on 28 metals, its plasma frequencies missed the measured ones by 13% in the median and were mostly too high, most of all in the magnets Fe and FeSn, at 1.7 and 2.6 times the measured."}, "notes": ["BoltzTraP2 interpolated the bands from 273 irreducible k-points. The sums over the Fermi surface are at 300 K, without spin–orbit coupling. The plasma frequency is Drude's, unscreened. All electrons are taken to have one mean free path λ, which isn't calculated. Correlations that make electrons heavier are left out."], "structure": {"cell": {"a": 3.7, "b": 4.453, "c": 7.774}, "sites": [["Y", "1a", 0, 0, 0], ["Y", "1b", 0, 0.5, 0.477], ["Zn", "1c", 0.5, 0, 0.3167], ["Zn", "1c", 0.5, 0, 0.6343], ["Zn", "1d", 0.5, 0.5, 0.1685], ["Sn", "1d", 0.5, 0.5, 0.8222]], "relaxed_in": "r²SCAN", "starting_structure": "a calculated one from the Alexandria database"}, "values": {"plasma_frequency_eV": 4.39, "rms_fermi_velocity_1e5_m_per_s": 4.93, "resistivity_times_mean_free_path_1e-16_ohm_m2": 13.8, "lowest_plasma_frequency_eV": 3.88, "highest_plasma_frequency_eV": 5.26, "resistivity_times_mean_free_path_along_best_axis_1e-16_ohm_m2": 9.48, "resistivity_times_mean_free_path_along_worst_axis_1e-16_ohm_m2": 19.5}, "ground_state": {"method": "r²SCAN", "program": "dft", "energy_above_hull_meV_per_atom": 43, "magnetic_order": "none"}, "notes_on_the_results": {"notes": ["The plasma frequency is 5.26 eV along a, 3.90 along b and 3.88 along c, with a root mean square of 4.39. On their own k-mesh, these sums have 0.65 states per eV and atom at the Fermi level.", "The resistivity times λ is 9.48 × 10⁻¹⁶ Ω m² along a, 16.5 along b and 19.5 along c, with a harmonic mean of 13.8.", "The remaining notes are on the crystal's structure and ground state.", "Another structure of this formula, one from Alexandria in space group Fmmm, lies 22 meV per atom below the crystal."]}, "run_times": {"this_property": ["r²SCAN single point with band energies (6 atoms, 336 k-points, bands at 115 k-points): 22 s on 4 vCPUs (Intel Xeon).", "r²SCAN single point with band energies, 2 runs (6 atoms, 336 k-points): 7 s (bands at 320 k-points) and 11 s (bands at 273 k-points) on 16 vCPUs.", "BoltzTraP2, band interpolation and Boltzmann transport, 2 runs (6 atoms, 5 bands): 5 s (115 irreducible k-points) and 6 s (273 irreducible k-points) on 4 vCPUs (AMD EPYC).", "Together these used 7.0 vCPU-minutes."]}}